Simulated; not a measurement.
{"formula": "W2C", "space_group": "Pbcn", "property": "dilute substitutional solute", "of": {"solute": "Te"}, "method": {"name": "r²SCAN supercell, relaxed in a fixed cell and corrected for its strain", "program": "dft", "known_error": "In pure non-magnetic metals, plain r²SCAN missed 22 measured heats of solution by 0.13 eV on average and up to 0.5, 32 changes of volume by 0.6 Å³ and up to 3.8, with transition metals' the worst, and 18 bindings with a vacancy by 0.07 eV and up to 0.2, and all three heats at saturation were 0.3 to 0.7 eV too high; no compound was checked."}, "notes": ["One atom of Te took the place of one of W or C in a supercell of 48 atoms that repeats every 9.3 Å, and the atoms were relaxed in the fixed cell. Each of two unlike sites was calculated.", "No site between the atoms was calculated. Each relaxation kept its starting symmetry, so a lower form with less would have been missed. Zero-point motion and the entropy of vibrations are left out.", "The values leave out spin–orbit coupling."], "caution": "Some of these results are doubtful; see the notes after them.", "values": {"replaces": "W", "heat_of_solution_from_its_element_eV": 5.59, "chemical_potential_of_the_replaced_atom_for_that_heat_from_its_element_eV": 0.0, "heat_of_solution_at_saturation_eV": 5.77, "change_of_volume_Å3_per_solute_atom": 9.0}, "structure": {"cell": {"a": 4.716, "b": 6.079, "c": 5.207}, "sites": [["W", "8d", 0.244, 0.1232, 0.0811], ["C", "4c", 0, 0.3788, 0.25]], "relaxed_in": "r²SCAN", "starting_structure": "a calculated one from the Materials Project"}, "ground_state": {"method": "r²SCAN", "program": "dft", "energy_above_hull_meV_per_atom": 110, "magnetic_order": "none"}, "notes_on_the_results": {"notes": ["Its heat of solution on W is 5.59 eV, counted from trigonal Te (space group P3_121). That is for the growth of the host that favours the solute most, with a chemical potential, counted from the element at 0 K, of 0.00 eV for W, in equilibrium with solid WC from the Materials Project. It would be 7.97 eV on C, in the growth that favours each. At saturation the heat on W is 5.77 eV, with chemical potentials, counted from the elements at 0 K, of −0.18 eV for Te and 0.00 eV for W, in equilibrium with solid WC from the Materials Project and solid WTe₂ from the Materials Project. The higher that is, the less dissolves. The host lies 110 meV per atom above its competing phases, which set the chemical potentials. Its own atoms' are on average that much higher, and one element's may be several times that, which would shift the heats.", "Relaxing moves the nearest atoms: 3 C by 0.16 Å outwards on average. By the cell's stress and the host's bulk modulus, each atom of Te would swell the crystal by 9.0 Å³, or 72% of a mean atom's volume. For the fixed cell's strain, 0.10 eV has been taken off its energy there. For so large a misfit, larger cells changed the heats by up to 0.2 eV in our tests. No moment was put on the solute."]}, "run_times": {"this_property": ["Choice of a supercell: 2 s on 16 vCPUs (AMD EPYC).", "r²SCAN single point, 7 runs: from 10 s (12 atoms, 1,024 k-points) to 3.3 min (48 atoms, 256 k-points) on 16 vCPUs (AMD EPYC), summing to 8.1 min.", "r²SCAN relaxation in a fixed cell, 4 runs (48 atoms, 3×3×3 k-mesh): from 39 s (5 steps) to 82 s (7 steps) on 16 vCPUs (AMD EPYC), summing to 4.1 min.", "Together these used 3.3 vCPU-hours.", "Its runs, timed or not, include those on the perfect crystal, but not any shared ones behind its elements' energies and its competing phases."]}}